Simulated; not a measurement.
{"formula": "V5Cr4Co", "space_group": "P4/mmm", "property": "optical response and colour of a metal", "method": {"name": "r²SCAN", "program": "dft", "known_error": "In our tests on 21 metals, its reflectance near 633 nm missed the measured one by 4 percentage points in the median, but by 19 to 28 in copper, TiN and AuAl₂, and in an earlier test by 38 in VN."}, "notes": ["The spectrum is that of independent particles, without local fields or spin–orbit coupling. The free electrons' damping isn't calculated, but taken as 0.1 eV. The transitions between bands are smeared by 0.1 eV, and their lifetimes, which would smooth peaks and dips, are left out.", "A reflectance is a flat surface's at normal incidence, and the colour is that of its mirror reflection in daylight. They and ε are means over polarisations. The film is free-standing and has that mean ε, and the sunlight is AM1.5G. The sphere is far smaller than the wavelength, and a value for a range is a mean over photon energy.", "These are the figures of the magnetic order that is given, and can change much with that order. The plasma energy and colour can be far off if the moments are false.", "The lowest plasmon is taken as the first energy at which ε₁ rises through zero with an ε₂ under 2, or under 5 if that zero is sharp. The strongest peak of energy loss can lie far higher. Over 8 eV ε₁ often grazes zero, so the plasmon can be many eV wide, and another zero could have counted. Its energy hasn't been tested against measurement.", "The remaining notes are on the crystal's structure and ground state.", "r²SCAN puts the magnetic metals Cr, Fe and Co too low in energy beside many of their compounds, so one that has been made can seem unstable, most of all where that element is among its competing phases.", "r²SCAN can give a metal moments that are too large, or that the real one lacks, and can choose the wrong order."], "structure": {"cell": {"a": 2.928, "c": 14.56}, "sites": [["V", "1a", 0, 0, 0], ["V", "2g", 0, 0, 0.203], ["V", "2g", 0, 0, 0.401], ["Cr", "2h", 0.5, 0.5, 0.1013], ["Cr", "2h", 0.5, 0.5, 0.3037], ["Co", "1d", 0.5, 0.5, 0.5]], "relaxed_in": "r²SCAN", "starting_structure": "a calculated one from the Alexandria database"}, "values": {"unscreened_plasma_energy_of_free_electrons_eV": 4.65, "least_unscreened_plasma_energy_over_polarisations_eV": 3.7, "polarisation_of_plasmon_and_onset": "across c", "lowest_plasmon_eV": 10.55, "interband_onset_eV": null, "reflectance_percent": {"450 nm": 59, "550 nm": 57, "633 nm": 55, "650 nm": 54}, "permittivity_at_633_nm": {"ε1": 17, "ε2": 29}, "interband_ε2": {"0.5 eV": 59, "0.75 eV": 25, "1 eV": 21, "1.25 eV": 22, "1.5 eV": 21, "2 eV": 30, "3 eV": 32, "5 eV": 9.1}, "colour_CIELAB": {"L*": 80, "a*": 0, "b*": -2, "C*": 2}, "sunlight_absorbed_by_an_opaque_piece_percent": 41, "daylight_through_a_10_nm_film_percent": 13, "width_of_hyperbolic_range_eV": 0.0, "absorption_of_a_small_sphere_in_water_um2_per_um3": {"400 to 700 nm": 7.1, "700 to 1350 nm": 4.8}, "mean_interband_ε2_from_800_to_2500_nm": 26}, "ground_state": {"method": "r²SCAN", "program": "dft", "energy_above_hull_meV_per_atom": 47, "magnetic_order": "ferrimagnetic"}, "notes_on_the_results": {"notes": ["The free electrons' plasma energy is 4.65 eV (5.1 across c and 3.7 along c). The plasmon is given for light polarised across c, where the crystal conducts best. That polarisation's ε₁ first rises through zero at 1.02 eV, but with an ε₂ of 22 that is too damped to count as a plasmon. The lowest zero that is sharp, or has little loss, is the plasmon at 10.55 eV.", "Up to 8 eV, the mean ε₂ of the transitions between bands has local peaks of 33 at 2.6 eV and 4.4 at 7.3 eV. For light polarised across c, the ε₂ of the transitions between bands is already over 1 at 0.3 eV, the lowest energy that is looked at, so no onset is given. A clear window, in which it stays under 1 just above the plasmon, is looked for only where the plasmon lies under 5 eV.", "The absorption of a small sphere of it in water has no strong, clear peak between 0.5 and 5 eV, but rises to 33 μm² per μm³ by 5 eV. The sphere's plasmon needs ε₁ near −3.5 and a small ε₂.", "From 1.02 eV to 1.19 eV, ε₁ is negative for one polarisation and positive for another, and that is the widest of several such stretches. But to count as hyperbolic it has to be larger in size than ε₂ in both, and no such range is 0.05 eV wide. Within that stretch it comes nearest at 1.10 eV, where ε is 4.3 + 23i across c and −4.7 + 25i along c."]}, "run_times": {"this_property": ["r²SCAN single point with independent-particle optics (10 atoms, 864 k-points, 432-point k-mesh for the optics, 163 bands, k·p interpolation between the k-points, spin-polarised): 93 s on 16 vCPUs (AMD EPYC)."]}}